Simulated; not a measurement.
{"material": "amorphous SiO₂/largely crystalline HfO₂ with an oxide layer of 75% Ti and 25% Tc", "family": "dipole layers between amorphous silica and largely crystalline hafnia", "design": {"dopant": "Tc", "codopant": "Ti", "share": 75}, "added_cations_1e14_per_cm2": {"Tc": 1.81, "Ti": 5.44}, "method": "Learned potentials made this structure. NEP89 quenched the two films, and PET-MAD relaxed them, and then, with every mass set to 25 u, melted the middle of the stack at 5000 K, held it at 3200 K for 4.5 ps, cooled it to 1400 K in 9 ps and then to 100 K, and relaxed it. r²SCAN at 500 eV (PAW, Γ point, dipole correction) then relaxed it for up to 12 steps, towards 0.12 eV/Å. Atoms tagged 0 stayed where the potentials put them, and those tagged 2 moved as one body. The undoped stacks' and crystalline oxides' values were calculated beforehand in the DFT code, with the same PAW files. A threshold shift is the vacuum step of a blank, which is the same stack with a layer of HfO₂, less this stack's. In trials with Tc alone, no chain of bonds joined the silica to the hafnia in 8 of 11 cells. The shift of such a cell is that of two separate faces with the oxide between them, and not of a bonded gate stack.", "check_against_measurements": "This method missed its check: for six elements, differences between mean shifts were 0.32 V off, where 0.25 was allowed and predicting no change gives 0.44. That supports a large change's direction, and not its size. The other quantities are unchecked. No measured shift was compared for Tc. Measured with Ti alone, in other stacks: about +0.25 V for 1 nm of its oxide (Maeng et al., Applied Physics Letters 96, 082905, 2010).", "limits": "There is no silicon channel, gate metal or fixed charge, and the layer was put at the interface by hand. The potentials have no explicit long-range electrostatics. PET-MAD's energies favour large dipoles more than r²SCAN's do, so it probably exaggerates differences between layers. The slab's free faces can set its gap. The melt's height is fixed by an assumed volume for each oxide, which the added thickness mostly repeats.", "note": "This is one small glass. Its step scatters from glass to glass by 0.6 to 1.2 V, depending on the layer, so only the mean of many is a prediction. A state's shares are as the DFT code divides it among the atoms, and another division would give other shares.", "zero_of_the_shifts": "The blank only adds HfO₂ to HfO₂, which should shift nothing, yet its vacuum step lies 0.26 ± 0.05 V from that of the stack with no layer, for an unknown cause. So the zero of these shifts is unsure by about that much, and those from the blank were mostly more negative than the measured ones.", "threshold_shift_of_all_cells_V": {"mean": -0.349, "standard_error": 0.079, "cells": 114, "mean_from_the_stack_with_no_layer": -0.101}, "r2SCAN": {"vacuum_step_hafnia_less_silica_eV": -1.051, "slab_gap_eV": 1.636, "highest_filled_state_shares": {"O": 0.95, "Si": 0.0, "Hf": 0.05, "Ti": 0.0, "Tc": 0.0}, "lowest_empty_state_shares": {"O": 0.48, "Si": 0.0, "Hf": 0.01, "Ti": 0.05, "Tc": 0.45}, "threshold_shift_V": -0.372, "largest_force_left_eV_per_angstrom": 0.089, "dopants": {"Tc": {"effective_coordination_number": 3.94, "oxygen_bond_angstrom": 1.711, "share_of_its_oxygens_on_Si": 0.0, "share_of_its_oxygens_on_Hf": 0.12}, "Ti": {"effective_coordination_number": 4.23, "oxygen_bond_angstrom": 1.86, "share_of_its_oxygens_on_Si": 0.32, "share_of_its_oxygens_on_Hf": 0.52}}, "Si_O_Si_bridges": 44, "oxygens_on_one_Si": 8, "O_O_bonds": 0}, "structure_from_the_learned_potentials": {"cell_angstrom": [10.5, 10.5, 30.0], "elements": "O O Si O O O O O O Si Si O Si Si Si O O O Si O O O Si O O O Si Si O O Si O O O Si O Si O O Si O O O O O Si O Si O Si Si O O Si Si Si O O O O O Si O O O O Si Si O O O O Hf Hf O Hf O O Hf O Hf O O Hf Hf O Hf O Hf O O O O O O Hf O O O O O Hf O Hf O O Hf Hf O O Hf O O O O O O O O O Hf O O O O Hf O O Hf Hf Hf O O Hf O Hf Hf O O O O O Hf O Ti O O O O O O O Tc O O O Ti Ti O O Ti O O O O O Ti O Tc O Ti", "tags": "100001000111110101000100000111101001000111011101100111001001000100101010111212121111222121222211111122111121212122212122121122121111222222221122111111111111111111111111111", "positions_angstrom": [[5.112, 4.568, 10.233], [2.27, 1.735, 8.486], [4.449, 5.534, 6.289], [8.019, 7.15, 5.296], [8.524, 3.012, 6.52], [10.058, 5.566, 10.384], [5.318, 6.712, 5.548], [0.569, 9.319, 8.736], [6.514, 10.289, 7.786], [2.841, 0.707, 9.694], [1.928, 8.96, 11.326], [5.638, 8.433, 9.59], [1.0, 2.849, 12.228], [0.996, 9.604, 14.257], [6.81, 8.898, 8.604], [10.459, 1.915, 12.986], [5.598, 1.404, 5.923], [8.316, 9.059, 9.243], [6.651, 0.181, 6.188], [6.735, 7.722, 7.494], [9.37, 0.597, 7.94], [4.744, 0.969, 13.094], [8.494, 4.187, 7.633], [1.124, 5.967, 8.412], [9.398, 8.479, 6.987], [2.342, 7.92, 7.265], [1.857, 1.486, 6.898], [9.749, 3.971, 10.221], [4.235, 1.085, 10.431], [2.037, 6.299, 14.164], [7.302, 3.078, 12.11], [7.057, 4.287, 8.334], [3.896, 5.053, 12.681], [2.818, 5.676, 6.194], [5.484, 4.293, 8.678], [1.253, 4.194, 13.087], [4.62, 2.615, 6.421], [8.17, 0.663, 5.751], [8.886, 5.684, 7.217], [5.098, 8.34, 11.105], [1.332, 8.936, 12.822], [5.523, 6.858, 11.653], [1.88, 10.378, 6.666], [3.494, 8.485, 11.331], [0.543, 3.135, 10.718], [0.987, 6.291, 10.068], [4.791, 5.529, 7.884], [2.304, 5.408, 12.801], [5.801, 9.697, 11.696], [1.972, 9.331, 7.9], [1.638, 6.504, 6.945], [8.462, 3.568, 11.091], [2.455, 2.134, 12.213], [5.205, 5.246, 11.724], [9.27, 1.555, 6.616], [6.573, 7.714, 5.874], [1.069, 7.854, 10.493], [0.367, 1.914, 6.339], [4.869, 4.063, 5.689], [6.518, 1.845, 11.364], [4.868, 2.918, 8.023], [9.285, 6.987, 6.335], [3.149, 9.836, 8.892], [6.378, 4.378, 12.437], [9.59, 3.572, 8.661], [6.321, 9.27, 5.402], [5.345, 0.76, 11.593], [9.541, 9.507, 8.243], [1.822, 0.029, 10.822], [3.066, 2.214, 6.101], [2.037, 5.73, 11.197], [0.346, 6.641, 5.943], [3.113, 1.775, 19.448], [10.244, 1.719, 19.488], [3.491, 3.036, 14.658], [3.143, 0.727, 23.167], [6.542, 0.471, 21.0], [8.393, 9.819, 22.688], [4.888, 9.62, 20.547], [6.642, 7.414, 24.701], [10.25, 7.053, 19.296], [4.814, 8.263, 18.8], [10.087, 5.746, 20.939], [8.302, 3.18, 16.883], [10.143, 5.975, 23.178], [3.139, 4.601, 24.652], [8.396, 3.31, 24.274], [4.856, 0.492, 19.062], [4.894, 8.562, 24.272], [4.852, 8.782, 15.593], [1.394, 7.091, 22.886], [4.892, 1.846, 22.881], [4.893, 7.093, 22.883], [3.141, 9.851, 24.635], [6.605, 8.468, 20.718], [4.939, 4.313, 20.573], [10.175, 0.439, 21.07], [6.545, 6.889, 17.23], [3.153, 3.205, 20.908], [10.132, 8.482, 20.773], [10.141, 7.413, 24.701], [3.143, 5.974, 23.178], [3.154, 0.454, 21.038], [1.415, 4.327, 20.6], [9.989, 10.167, 14.33], [3.11, 2.203, 17.248], [6.642, 5.977, 23.175], [8.367, 9.653, 20.52], [10.147, 2.161, 24.695], [4.627, 4.528, 16.691], [8.393, 8.565, 24.273], [4.869, 5.768, 19.194], [8.398, 4.569, 22.695], [1.397, 1.845, 22.876], [1.388, 9.817, 22.688], [2.106, 0.283, 14.504], [6.645, 9.857, 24.644], [8.445, 8.167, 18.956], [4.898, 9.818, 22.689], [10.148, 4.603, 24.652], [1.402, 9.558, 20.567], [3.143, 2.157, 24.701], [6.75, 5.677, 20.983], [9.573, 2.232, 15.746], [4.888, 4.567, 22.695], [4.892, 3.31, 24.276], [7.886, 2.494, 13.489], [6.643, 4.604, 24.646], [3.084, 6.956, 19.367], [6.62, 6.99, 19.344], [8.487, 4.356, 20.479], [3.182, 8.426, 20.785], [8.392, 7.094, 22.884], [10.145, 0.726, 23.168], [6.643, 2.164, 24.697], [1.393, 8.561, 24.272], [6.643, 0.728, 23.169], [3.145, 7.411, 24.704], [10.142, 9.855, 24.643], [8.394, 1.845, 22.881], [3.132, 5.709, 21.048], [10.115, 3.157, 20.936], [1.396, 3.31, 24.274], [1.393, 4.566, 22.693], [3.173, 1.468, 13.691], [1.434, 5.702, 19.137], [8.349, 0.777, 19.291], [10.336, 6.661, 17.046], [7.617, 0.33, 14.992], [9.142, 3.293, 18.624], [1.19, 8.492, 15.432], [6.796, 2.132, 17.51], [8.091, 9.701, 16.228], [6.809, 9.654, 17.325], [4.832, 2.906, 19.132], [1.88, 4.619, 16.392], [1.542, 6.827, 15.936], [9.216, 1.412, 14.199], [3.048, 7.002, 17.022], [8.167, 4.973, 16.027], [8.411, 6.465, 16.9], [6.842, 3.158, 20.43], [9.422, 10.274, 17.086], [1.41, 2.936, 19.116], [8.336, 5.724, 18.81], [1.386, 0.464, 19.118], [4.861, 7.786, 16.876], [1.411, 8.194, 19.01], [3.272, 3.627, 16.303], [8.368, 8.03, 15.709], [6.378, 1.664, 19.255]]}, "structure_after_r2SCAN": {"cell_angstrom": [10.5, 10.5, 30.0], "elements": "O O Si O O O O O O Si Si O Si Si Si O O O Si O O O Si O O O Si Si O O Si O O O Si O Si O O Si O O O O O Si O Si O Si Si O O Si Si Si O O O O O Si O O O O Si Si O O O O Hf Hf O Hf O O Hf O Hf O O Hf Hf O Hf O Hf O O O O O O Hf O O O O O Hf O Hf O O Hf Hf O O Hf O O O O O O O O O Hf O O O O Hf O O Hf Hf Hf O O Hf O Hf Hf O O O O O Hf O Ti O O O O O O O Tc O O O Ti Ti O O Ti O O O O O Ti O Tc O Ti", "tags": "100001000111110101000100000111101001000111011101100111001001000100101010111212121111222121222211111122111121212122212122121122121111222222221122111111111111111111111111111", "positions_angstrom": [[5.14, 4.569, 10.234], [2.27, 1.735, 8.486], [4.449, 5.534, 6.289], [8.019, 7.15, 5.296], [8.524, 3.012, 6.52], [10.085, 5.606, 10.379], [5.318, 6.712, 5.548], [0.569, 9.319, 8.736], [6.514, 10.289, 7.786], [2.881, 0.717, 9.683], [2.002, 8.975, 11.322], [5.631, 8.43, 9.571], [1.086, 2.894, 12.18], [1.114, 9.65, 14.226], [6.81, 8.898, 8.604], [10.567, 1.919, 12.907], [5.598, 1.404, 5.923], [8.316, 9.057, 9.241], [6.651, 0.181, 6.188], [6.735, 7.722, 7.494], [9.37, 0.597, 7.94], [4.834, 0.994, 13.037], [8.494, 4.187, 7.633], [1.124, 5.967, 8.412], [9.398, 8.479, 6.987], [2.342, 7.92, 7.265], [1.857, 1.486, 6.898], [9.789, 4.008, 10.207], [4.305, 1.075, 10.382], [2.104, 6.366, 14.099], [7.365, 3.091, 12.096], [7.057, 4.287, 8.334], [3.951, 5.104, 12.654], [2.818, 5.676, 6.194], [5.484, 4.293, 8.678], [1.327, 4.222, 13.07], [4.62, 2.615, 6.421], [8.17, 0.663, 5.751], [8.886, 5.684, 7.217], [5.16, 8.347, 11.104], [1.416, 8.931, 12.814], [5.606, 6.869, 11.642], [1.88, 10.378, 6.666], [3.566, 8.504, 11.346], [0.607, 3.198, 10.68], [1.021, 6.312, 10.058], [4.791, 5.529, 7.884], [2.36, 5.45, 12.765], [5.887, 9.712, 11.651], [1.972, 9.331, 7.9], [1.638, 6.504, 6.945], [8.518, 3.614, 11.094], [2.568, 2.218, 12.139], [5.266, 5.261, 11.714], [9.27, 1.555, 6.616], [6.573, 7.714, 5.874], [1.149, 7.873, 10.476], [0.367, 1.914, 6.339], [4.869, 4.063, 5.689], [6.597, 1.865, 11.319], [4.868, 2.918, 8.023], [9.285, 6.987, 6.335], [3.149, 9.836, 8.892], [6.417, 4.372, 12.431], [9.59, 3.572, 8.661], [6.321, 9.27, 5.402], [5.428, 0.773, 11.534], [9.541, 9.507, 8.243], [1.885, 0.051, 10.834], [3.066, 2.214, 6.101], [2.085, 5.735, 11.159], [0.346, 6.641, 5.943], [3.292, 1.832, 19.333], [10.427, 1.773, 19.361], [3.659, 3.151, 14.548], [3.331, 0.774, 23.039], [6.724, 0.534, 20.859], [8.58, 9.866, 22.56], [5.065, 9.672, 20.418], [6.829, 7.461, 24.574], [10.432, 7.115, 19.186], [4.991, 8.307, 18.668], [10.261, 5.794, 20.807], [8.471, 3.212, 16.76], [10.33, 6.022, 23.05], [3.326, 4.647, 24.524], [8.584, 3.357, 24.147], [5.035, 0.543, 18.929], [5.082, 8.608, 24.144], [5.017, 8.791, 15.508], [1.582, 7.138, 22.758], [5.079, 1.892, 22.754], [5.081, 7.14, 22.756], [3.328, 9.898, 24.507], [6.783, 8.528, 20.59], [5.12, 4.366, 20.452], [10.363, 0.488, 20.936], [6.718, 6.917, 17.118], [3.333, 3.257, 20.788], [10.317, 8.534, 20.653], [10.329, 7.46, 24.573], [3.331, 6.021, 23.05], [3.341, 0.506, 20.908], [1.593, 4.379, 20.476], [10.097, 10.178, 14.28], [3.25, 2.243, 17.121], [6.83, 6.024, 23.047], [8.554, 9.705, 20.392], [10.334, 2.207, 24.567], [4.702, 4.613, 16.641], [8.581, 8.611, 24.145], [5.054, 5.82, 19.074], [8.586, 4.616, 22.567], [1.585, 1.891, 22.748], [1.576, 9.863, 22.56], [2.191, 0.374, 14.412], [6.833, 9.903, 24.516], [8.627, 8.214, 18.839], [5.086, 9.864, 22.561], [10.335, 4.65, 24.525], [1.586, 9.616, 20.441], [3.33, 2.204, 24.574], [6.941, 5.73, 20.855], [9.757, 2.246, 15.658], [5.076, 4.614, 22.568], [5.08, 3.357, 24.149], [7.97, 2.512, 13.465], [6.831, 4.65, 24.518], [3.262, 7.008, 19.26], [6.804, 7.043, 19.235], [8.672, 4.402, 20.359], [3.37, 8.478, 20.667], [8.579, 7.14, 22.756], [10.332, 0.772, 23.04], [6.83, 2.21, 24.57], [1.581, 8.607, 24.145], [6.83, 0.775, 23.042], [3.333, 7.458, 24.576], [10.33, 9.901, 24.515], [8.582, 1.891, 22.754], [3.317, 5.756, 20.92], [10.291, 3.204, 20.811], [1.583, 3.356, 24.146], [1.581, 4.612, 22.565], [3.28, 1.547, 13.621], [1.614, 5.757, 19.016], [8.543, 0.824, 19.165], [10.506, 6.714, 16.934], [7.752, 0.355, 14.931], [9.326, 3.346, 18.487], [1.373, 8.59, 15.429], [6.969, 2.185, 17.394], [8.273, 9.718, 16.15], [7.004, 9.688, 17.25], [5.009, 2.962, 19.013], [1.977, 4.635, 16.276], [1.662, 6.895, 15.885], [9.329, 1.425, 14.134], [3.202, 7.013, 16.931], [8.34, 5.006, 15.904], [8.561, 6.494, 16.784], [7.022, 3.217, 20.308], [9.622, 10.271, 16.987], [1.593, 2.999, 18.993], [8.508, 5.772, 18.675], [1.573, 0.523, 18.996], [5.015, 7.768, 16.77], [1.593, 8.252, 18.891], [3.39, 3.681, 16.202], [8.516, 8.052, 15.585], [6.55, 1.718, 19.141]]}, "run_times": ["melt and quench of 2 cells with the learned potential PET-MAD, 64 runs (171 atoms): 2,274 to 5,690 s each on 4 vCPUs (AMD EPYC, Intel Xeon).", "r²SCAN relaxation, 128 runs (171 atoms): 137 to 883 s each on 16 vCPUs (AMD EPYC, Intel Xeon).", "HSE06 single point, 3 runs (171 atoms): 1,009 to 1,162 s each on 16 vCPUs (AMD EPYC)."]}